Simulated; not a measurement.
{"formula": "MoSeS", "space_group": "P-3m1", "property": "point defect", "of": {"defect": "Se vacancy"}, "method": {"name": "DD-RSH-CAM supercell at one k-point, with the atoms held where r²SCAN+rVV10 left them after a search in PBEsol, and corrected for its size", "program": "VASP 6.6.1, with our DFT code for the band gap and the permittivities, and pydefect 0.10.1 for the correction", "known_error": "Seven anion vacancies' levels were 0.2 eV from measured ones on average."}, "notes": ["Charges from +2 to −2 were calculated, in a supercell of 54 atoms whose images lie 9.7 Å apart. There, at one mean-value k-point, away from Γ, VASP relaxed nine defect structures with PBEsol, and then, with r²SCAN+rVV10, the best at each charge that the defect held. A relaxation stops, often at its first step in the second functional, once it is predicted to gain under 4 meV more in the first or 8 meV in the second, and that gain is counted. One that runs out of steps may have up to 50 meV left. The size correction (after Kumagai and Oba) uses a static permittivity of 6.1 to 15.8 by axis.", "VASP then ran DD-RSH-CAM on three of the defect's structures and on the perfect cell, with the atoms held. Those are the states that were stable in r²SCAN or might become so, and the hybrid hasn't tested any other charge. The valence-band top is the perfect cell's highest level, moved by r²SCAN's step from its k-point to the true top, and the gap of 1.3 eV is DD-RSH-CAM's by our DFT code. DD-RSH-CAM's share of exact exchange falls from 100% at short range to 8% at long range, which is the inverse of the crystal's electronic permittivity, and is half way between at 0.4 Å. Where a band edge is made of d levels whose shell isn't full, DD-RSH-CAM's gap can be far too wide: by 1 to 3 eV in the monoxides from MnO to NiO (Liu et al., 2020, J. Phys.: Condens. Matter 32, 015502). In our tests it is 0.7 eV too wide in TiO₂, whose shell is empty, and in LiCoO₂, whose cobalt has no moment, it is 6.5 eV where HSE06 gives 4.2."], "caution": "The crystal's structure or ground state is in some doubt; see the notes after the results.", "values": {"host_band_gap_eV": 1.27, "stable_charges": [0, -1], "transition_levels": [{"charges": "0/-1", "above_valence_band_eV": 0.67, "below_conduction_band_eV": 0.6}]}, "structure": {"cell": {"a": 3.241, "c": 12.871}, "sites": [["Mo", "2c", 0, 0, 0.2375], ["Se", "2d", "1/3", "2/3", 0.3688], ["S", "2d", "1/3", "2/3", 0.1193]], "relaxed_in": "r²SCAN+rVV10", "starting_structure": "a calculated one from the Materials Project"}, "ground_state": {"method": "r²SCAN+rVV10", "program": "our DFT code", "energy_above_hull_meV_per_atom": 16, "magnetic_order": "none"}, "notes_on_the_results": {"notes": ["As the Fermi level rises through the gap, the defect's charge goes from 0 to −1. (0/−1) lies 0.67 eV above the valence-band top and 0.60 eV below the conduction-band bottom. No positive state was found to be stable in the gap.", "Counting from the valence-band top, the study from r²SCAN+rVV10's energies, in HSE06's gap of 1.3 eV, has (0/−1) at 0.78 eV. That puts (0/−1) 0.52 eV below HSE06's conduction-band bottom.", "At a charge of 0, its 3 nearest Mo (at first 2.52 Å away) move about 0.05 Å inwards. At a charge of −1, with one unpaired electron and 81% of the atoms' spin on three Mo, its 3 nearest Mo (at first 2.52 Å away) move about 0.05 Å inwards.", "The remaining notes are on the crystal's structure and ground state.", "At its size, the gap in r²SCAN+rVV10 is typically 20 to 40% too narrow, by our tests, and can be under half the real one."]}, "run_times": {"this_property": ["Our DFT code, r²SCAN DFPT permittivity and Born charges with their ground state (6 atoms, 225 k-points, further k-points of its own for the field's response): 40 s on 4 vCPUs (Intel Xeon).", "Our DFT code, RPA@r²SCAN dielectric matrix at one q-point with its ground state (6 atoms, 9 k-points, 1,051 empty bands, 150 eV screening cutoff): 7 s on 16 vCPUs (AMD EPYC).", "Our DFT code, DD-RSH-CAM single point, 2 runs (6 atoms, 225 k-points): 22 to 32 s each on 16 vCPUs.", "Our DFT code, DD-RSH-CAM's screened stand-in single point with band energies (6 atoms, 225 k-points, bands at 3 k-points): 82 s on 16 vCPUs (Intel Xeon).", "Our DFT code, r²SCAN single point, 2 runs (6 atoms): 4 s (98 k-points) and 16 s (432 k-points) on 4 vCPUs.", "Our DFT code, r²SCAN single point with band energies, 4 runs (6 atoms, 225 k-points): from 3 s (bands at 21 k-points) to 8 s (bands at 31 k-points) on 4 vCPUs, summing to 25 s.", "Our DFT code, HSE06 single point with band energies (6 atoms, 225 k-points, bands at 3 k-points): 1.7 min on 16 vCPUs (Intel Xeon).", "Our DFT code, HSE06 single point (6 atoms, 225 k-points): 18 s on 16 vCPUs (AMD EPYC).", "Our DFT code, r²SCAN DFPT Γ-point phonons, permittivity and Born charges with their ground state (6 atoms, 225 k-points, further k-points of its own for the field's response): 49 s on 4 vCPUs (Intel Xeon 6975P-C).", "pydefect, finite-size charge corrections, 11 runs: 1 to 5 s each on 4 vCPUs, summing to 35 s.", "Its runs, timed or not, include those on the perfect crystal, and the semilocal search for the defect's structures."]}}